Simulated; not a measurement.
{"material": "amorphous In₂O₃", "defect": "W in place of In", "method": "These results are calculated by density functional theory, in the hybrid HSE06 unless a key names another functional. The film is modelled by 6 periodic cells, with no surface, which were chosen from 8 for a low energy and a wide gap. First the learned potential PET-MAD-S 1.6 quenched them from the melt at about 60 K/ps, with springs to keep hot anions from pairing. r²SCAN then aged each by keeping whichever of over 100 local disturbances lowered it, and r²SCAN+rVV10 relaxed it to zero stress. Plain r²SCAN then relaxed its atoms once more. Each site is a random In atom of a cell. The film only relaxes about the defect, and isn't melted or annealed with it, so an impurity that was there during growth may be bonded otherwise. Our plane-wave PAW DFT code relaxed each charge at fixed volume and spin, first in r²SCAN (500 eV) from distorted starts and from the neighbouring charges' structures, and then in HSE06 (450 eV) from the best of those, at the k-point (¼, ¼, ¼), with Γ too for the band edges. Spin–orbit coupling and zero-point motion are left out. Charged cells have Kumagai and Oba's correction, and vertical levels that of Gake et al., both in our own code, with the film's dielectric constants from perturbation theory in r²SCAN, at Γ in one to three of its cells.", "known_error": "In our tests, mostly on vacancies, H and main-group guests in oxides and nitrides, a site's thermodynamic level in HSE06 moved by 0.05 eV in VASP at the same structures (root mean square), by 0.2 in a cell four times as large, and by 0.2 with 60% more starts, which moved a mean of six sites by 0.1. Most hardly moved, and a few by 1 eV or more. Those starts moved HSE06's vertical levels by 0.4 eV, and formation energies in both HSE06 and r²SCAN by 0.2, apart from two sites in Si₃N₄. Where we compared them, HSE06's gaps of such cells lay from about 1.5 eV under measured ones (SiO₂ and AlN) to about 1 over (Nb₂O₅), so whether a level near an edge is in a real film's gap isn't settled.", "check_against_measurements": "In HSE06, eleven vertical levels in amorphous oxides were 0.9 eV from measured absorption, photoemission and detrapping energies (root mean square), which misses our bar of 0.6, though an absorption also has the attraction that these leave out. The error in a change was 1.2 eV, against 2.1 for predicting none. HSE06's thermodynamic levels in two silicate glasses failed against redox potentials in melts: under 80% of pairs were in order, and changes were worse than predicting none. A melt compensates each charge and these cells don't, and the errors follow the defect's charge, by about 1 eV for each unit.", "definitions": "A level is the Fermi level at which two relaxed charges are equal in energy, whatever barrier lies between them. A vertical level keeps the atoms of its first charge, and has no attraction between electron and hole. Each method's edges are its own highest filled and lowest empty levels of the same cell with nothing added. They can be tail states, and they and the film's own traps can lie on the miscoordinated atoms that a fast quench leaves. U is the level at which a charge gains an electron less that at which it loses one. It is given only at sites where every carrier is on or beside the defect, and the spin on the W changes in both steps with no bond between anions made or broken, so its mean needn't be the difference of the mean levels. A carrier counts as spread if under about half of it lies in a sphere of 15 atoms' volume. So small a cell can't hold a shallow, hydrogen-like state. A state with no unpaired electron is spin-restricted. Each method has its own state of each charge, which is the lowest that it found, except that one with a spread carrier has to be 0.7 eV lower to count, and one with a carrier trapped elsewhere 0.5 eV. Charges that weren't tried can be lower, as the film itself can trap further carriers. A bond is any contact within 0.45 Å of the covalent radii's sum that no third atom bridges at over 80°. Formation energies have the Fermi level at the method's own valence edge, and exchange atoms with bcc W and tetragonal In. They leave out what the glass itself gained, where undoing the defect shows a gain. If the W held all the change, its formal valence would be the charge plus 3. An atom's spin or share is that in its Voronoi cell.", "charges_tried": ["+3", "+2", "+1", "0", "−1"], "site": "4 of 6", "place_angstrom": [0.55, 2.25, 2.66], "bonds_of_the_In_that_was_there_in_r2scan": "O at 2.07, O at 2.11, O at 2.12, O at 2.22, O at 2.24 Å", "the_host_cells_atoms_by_number_of_bonds_in_r2scan": {"In": {"5": 16, "6": 25, "7": 1}, "O": {"3": 15, "4": 48}}, "structure_before_relaxing_made_from_the_r2scan_host": {"lattice_angstrom": [[11.065, -0.025, -0.082], [-0.024, 11.405, -0.085], [-0.082, -0.088, 11.053]], "positions_angstrom": {"In1": [8.84, 1.53, 5.08], "In2": [5.05, 3.74, 8.71], "In3": [10.46, 8.5, 9.75], "In4": [7.04, 4.01, 0.15], "In5": [8.77, 4.31, 2.78], "In6": [9.03, 1.55, -0.04], "In7": [5.13, 9.48, 7.34], "In8": [0.95, 8.67, 1.76], "In9": [2.78, 7.56, 5.02], "In10": [10.3, 5.1, -0.12], "In11": [3.5, 0.3, 2.47], "In12": [4.04, 6.33, 2.35], "In13": [6.45, 11.08, 4.79], "In14": [0.79, 10.84, 4.86], "In15": [10.57, 0.5, 8.07], "In16": [8.68, 9.42, 6.64], "In17": [0.68, 5.56, 2.95], "In18": [6.05, 3.69, 5.42], "In19": [9.14, 5.66, 5.47], "In20": [1.12, 0.3, 11.08], "In21": [3.44, 1.23, 5.98], "In22": [7.94, 6.73, 8.48], "In23": [7.13, 9.77, 10.16], "In24": [9.36, 10.49, 2.14], "In25": [3.61, 3.4, 1.03], "In26": [8.83, 3.24, 8.22], "In27": [1.51, 9.59, 7.67], "In28": [0.26, 3.2, 5.63], "In29": [6.09, 9.17, 1.9], "In30": [4.16, 6.69, 7.74], "In31": [2.34, 1.89, 8.66], "In32": [6.37, 7.32, 4.93], "In33": [6.74, 1.19, 2.37], "In34": [3.03, 4.42, 5.59], "In35": [4.85, 0.81, 10.42], "In36": [8.91, 7.4, 1.44], "In37": [6.61, 1.07, 7.85], "In38": [2.28, 6.29, -0.33], "In39": [5.52, 6.6, 10.56], "In40": [0.46, 5.95, 7.73], "In41": [3.27, 9.35, 10.58], "O42": [2.46, 5.11, 1.43], "O43": [6.79, 9.26, 5.71], "O44": [5.92, 10.83, 8.83], "O45": [1.77, 0.32, 7.19], "O46": [2.2, 1.81, 1.49], "O47": [1.46, 8.16, 10.7], "O48": [3.85, 5.66, 9.51], "O49": [8.24, 0.14, 3.56], "O50": [5.25, 4.88, 1.05], "O51": [11.07, 9.81, 3.15], "O52": [3.38, 8.84, 8.47], "O53": [11.06, 6.64, 1.18], "O54": [1.44, 3.82, 3.94], "O55": [8.21, 5.45, 1.16], "O56": [10.47, 10.43, 6.42], "O57": [7.01, 3.02, 7.22], "O58": [8.24, 7.32, 6.39], "O59": [6.63, 5.13, 9.47], "O60": [3.58, 2.87, 10.08], "O61": [9.71, 6.15, 3.46], "O62": [7.8, 11.31, 0.62], "O63": [2.48, 11.9, 4.15], "O64": [3.86, 5.81, 4.33], "O65": [0.76, 5.15, 9.63], "O66": [1.99, 7.34, 3.07], "O67": [10.56, 0.79, 1.21], "O68": [7.02, 8.07, 0.27], "O69": [0.31, 10.41, 9.38], "O70": [11.19, 5.28, 5.73], "O71": [10.65, 3.9, 1.74], "O72": [10.04, 2.18, 6.87], "O73": [2.97, 0.06, 9.98], "O74": [0.15, 7.96, 7.95], "O75": [4.93, 11.21, 6.18], "O76": [8.68, 1.02, 8.98], "O77": [7.92, 2.69, 1.58], "O78": [5.33, 7.76, 3.17], "O79": [5.12, 10.16, 11.28], "O80": [4.01, 7.57, 0.57], "O81": [4.88, 1.68, 1.44], "O82": [0.49, 1.75, 9.63], "O83": [9.27, 5.19, 7.66], "O84": [5.41, 10.93, 2.96], "O85": [4.22, 2.85, 4.88], "O86": [8.98, 3.46, 10.27], "O87": [7.91, 0.17, 6.43], "O88": [4.85, 4.81, 6.9], "O89": [4.44, 1.85, 7.85], "O90": [9.27, 6.75, 10.09], "O91": [8.03, 8.84, 2.69], "O92": [10.06, 9.13, 0.68], "O93": [2.37, 6.24, 6.73], "O94": [9.25, 3.55, 4.64], "O95": [10.9, 1.33, 4.36], "O96": [4.63, 7.86, 6.05], "O97": [5.95, 7.7, 8.6], "O98": [6.3, 2.27, 9.95], "O99": [6.77, 1.96, 4.41], "O100": [7.1, 5.35, 4.65], "O101": [8.53, 9.07, 8.74], "O102": [2.01, 3.03, 6.82], "O103": [2.29, 10.34, 1.26], "O104": [1.96, 9.29, 5.66], "W105": [0.55, 2.25, 2.66]}}, "gap_in_hse06_ev": 2.11, "gap_in_r2scan_ev": 1.12, "levels": [{"charges": "+3/+2", "above_valence_edge_in_hse06_ev": null, "below_conduction_edge_in_hse06_ev": null, "notes_on_hse06": ["Here there is no value, as a carrier is spread over the cell at charge +2."]}, {"charges": "+2/+1", "above_valence_edge_in_hse06_ev": null, "below_conduction_edge_in_hse06_ev": null, "notes_on_hse06": ["Here there is no value, as a carrier is spread over the cell at charge +2 and +1."]}, {"charges": "+1/0", "above_valence_edge_in_hse06_ev": null, "below_conduction_edge_in_hse06_ev": null, "notes_on_hse06": ["Here there is no value, as a carrier is spread over the cell at charge +1 and 0."]}, {"charges": "0/−1", "above_valence_edge_in_hse06_ev": null, "below_conduction_edge_in_hse06_ev": null, "notes_on_hse06": ["Here there is no value, as a carrier is spread over the cell at charge 0 and −1."]}], "gained_by_the_glass_itself_in_hse06_ev": 0.49, "gained_by_the_glass_itself_in_r2scan_ev": 0.68, "states_in_hse06": [{"charge": "+3", "unpaired_electrons": 0, "lowest_of_the_charges_tried_at_fermi_levels": "throughout the gap", "formation_energy_in_r2scan_ev": -4.71, "correction_included_in_hse06_ev": 0.99, "bonds_of_the_added_W": "O at 1.79, O at 1.79, O at 1.81, O at 1.84, O at 2.24 Å", "unpaired_electrons_tried_in_either_method": [0], "starts": {"HSE06": 1, "r²SCAN": 7}, "largest_force_ev_per_angstrom": 0.041, "relaxed_positions_of_atoms_that_moved_over_0.15_angstrom": {"In1": [8.73, 1.72, 5.06], "In4": [7.22, 4.0, -0.09], "In5": [8.45, 4.19, 2.8], "In6": [9.07, 1.48, -0.18], "In9": [2.31, 7.32, 5.27], "In12": [3.82, 6.54, 2.54], "In13": [6.66, 10.65, 4.68], "In17": [0.59, 5.67, 3.07], "In19": [9.27, 5.83, 5.34], "In22": [7.83, 6.9, 8.56], "In25": [3.85, 3.5, 1.02], "In26": [9.08, 3.11, 8.04], "In28": [0.25, 3.59, 5.78], "In30": [4.09, 6.79, 7.95], "In32": [5.96, 7.19, 5.04], "In34": [3.26, 4.41, 5.86], "In36": [8.7, 7.4, 1.71], "In37": [6.64, 1.04, 7.7], "In38": [2.22, 6.25, -0.13], "In39": [5.51, 6.51, 10.73], "In40": [0.42, 6.03, 8.03], "O42": [2.66, 5.05, 1.61], "O43": [6.83, 8.97, 5.86], "O46": [1.99, 1.85, 1.65], "O49": [8.14, 0.32, 3.55], "O50": [5.51, 4.8, 0.93], "O53": [11.33, 6.35, 1.12], "O54": [1.28, 3.49, 3.75], "O55": [8.41, 5.39, 1.05], "O57": [7.4, 2.79, 6.79], "O58": [8.7, 7.24, 6.7], "O61": [9.49, 6.18, 3.28], "O64": [3.75, 5.86, 4.5], "O65": [0.88, 5.01, 9.77], "O70": [11.58, 5.72, 5.06], "O71": [10.54, 3.5, 1.75], "O72": [10.21, 1.99, 6.59], "O74": [0.3, 8.04, 8.03], "O75": [5.14, 11.22, 6.09], "O76": [8.76, 1.04, 8.82], "O77": [7.94, 2.59, 1.28], "O83": [10.07, 4.72, 7.12], "O85": [4.36, 2.85, 4.97], "O86": [9.09, 3.45, 10.07], "O87": [7.94, 0.06, 6.27], "O88": [4.99, 4.89, 7.01], "O90": [9.57, 6.56, 9.6], "O91": [7.88, 9.06, 2.79], "O92": [9.98, 8.87, 0.79], "O93": [2.32, 6.07, 7.03], "O94": [9.52, 3.7, 4.55], "O95": [10.79, 1.24, 3.8], "O96": [4.4, 7.88, 6.19], "O97": [5.91, 7.83, 8.73], "O98": [6.29, 2.31, 9.74], "O99": [7.12, 2.8, 3.82], "O100": [7.14, 5.53, 4.84]}}, {"charge": "+2", "unpaired_electrons": 1, "carriers": "some spread over the cell", "bonds_of_the_added_W": "O at 1.79, O at 1.79, O at 1.81, O at 1.84, O at 2.23 Å", "atoms_with_most_spin": [{"atom": "In11", "spin": 0.02, "from_the_added_atom_angstrom": 3.6, "bonds": "O at 2.04, O at 2.10, O at 2.15, O at 2.17, O at 2.37 Å"}], "unpaired_electrons_tried_in_either_method": [1], "starts": {"HSE06": 2, "r²SCAN": 8}, "largest_force_ev_per_angstrom": 0.026, "relaxed_positions_of_atoms_that_moved_over_0.15_angstrom": {"In1": [8.72, 1.72, 5.07], "In4": [7.21, 4.0, -0.08], "In5": [8.45, 4.2, 2.81], "In6": [9.06, 1.48, -0.18], "In9": [2.32, 7.31, 5.27], "In12": [3.83, 6.53, 2.53], "In13": [6.66, 10.64, 4.68], "In17": [0.61, 5.66, 3.06], "In19": [9.28, 5.83, 5.34], "In22": [7.83, 6.89, 8.55], "In25": [3.84, 3.5, 1.03], "In26": [9.07, 3.11, 8.05], "In28": [0.25, 3.59, 5.78], "In30": [4.09, 6.79, 7.95], "In32": [5.97, 7.19, 5.03], "In34": [3.26, 4.4, 5.86], "In36": [8.71, 7.41, 1.72], "In37": [6.64, 1.04, 7.7], "In38": [2.22, 6.25, -0.13], "In39": [5.51, 6.51, 10.73], "In40": [0.42, 6.03, 8.04], "O42": [2.64, 5.04, 1.61], "O43": [6.83, 8.96, 5.87], "O46": [1.98, 1.85, 1.65], "O49": [8.15, 0.33, 3.55], "O50": [5.5, 4.81, 0.95], "O53": [11.33, 6.36, 1.12], "O54": [1.29, 3.48, 3.76], "O55": [8.41, 5.39, 1.05], "O57": [7.4, 2.79, 6.79], "O58": [8.71, 7.24, 6.69], "O61": [9.51, 6.18, 3.28], "O64": [3.76, 5.85, 4.5], "O65": [0.88, 5.01, 9.77], "O70": [11.59, 5.72, 5.06], "O71": [10.55, 3.5, 1.75], "O72": [10.21, 1.99, 6.59], "O74": [0.29, 8.04, 8.02], "O75": [5.14, 11.21, 6.08], "O76": [8.75, 1.04, 8.82], "O77": [7.94, 2.6, 1.29], "O83": [10.08, 4.73, 7.12], "O85": [4.36, 2.85, 4.96], "O86": [9.09, 3.45, 10.07], "O87": [7.94, 0.06, 6.28], "O88": [4.99, 4.89, 7.01], "O90": [9.58, 6.55, 9.6], "O91": [7.89, 9.06, 2.8], "O92": [9.98, 8.88, 0.79], "O93": [2.32, 6.07, 7.04], "O94": [9.52, 3.7, 4.55], "O95": [10.8, 1.24, 3.79], "O96": [4.39, 7.87, 6.19], "O97": [5.91, 7.83, 8.73], "O98": [6.29, 2.31, 9.75], "O99": [7.12, 2.8, 3.82], "O100": [7.15, 5.53, 4.83]}}, {"charge": "+1", "unpaired_electrons": 0, "carriers": "some spread over the cell", "bonds_of_the_added_W": "O at 1.79, O at 1.79, O at 1.81, O at 1.84, O at 2.23 Å", "other_minima": [{"uncorrected_energy_over_this_in_hse06_ev": 0.31, "unpaired_electrons": 2}], "unpaired_electrons_tried_in_either_method": [0, 2], "starts": {"HSE06": 4, "r²SCAN": 16}, "largest_force_ev_per_angstrom": 0.012, "relaxed_positions_of_atoms_that_moved_over_0.15_angstrom": {"In1": [8.72, 1.72, 5.07], "In4": [7.2, 4.01, -0.08], "In5": [8.43, 4.21, 2.82], "In6": [9.06, 1.49, -0.18], "In9": [2.33, 7.31, 5.26], "In12": [3.84, 6.52, 2.52], "In13": [6.66, 10.64, 4.67], "In19": [9.3, 5.84, 5.33], "In22": [7.82, 6.89, 8.54], "In25": [3.84, 3.5, 1.03], "In26": [9.06, 3.12, 8.04], "In28": [0.25, 3.59, 5.78], "In30": [4.09, 6.79, 7.94], "In32": [5.98, 7.19, 5.03], "In34": [3.25, 4.4, 5.86], "In36": [8.71, 7.42, 1.72], "In37": [6.63, 1.04, 7.7], "In38": [2.22, 6.25, -0.14], "In39": [5.51, 6.52, 10.73], "In40": [0.42, 6.03, 8.04], "O42": [2.62, 5.04, 1.62], "O43": [6.83, 8.96, 5.87], "O46": [1.98, 1.85, 1.64], "O49": [8.15, 0.33, 3.55], "O50": [5.49, 4.83, 0.96], "O53": [11.33, 6.37, 1.11], "O54": [1.3, 3.46, 3.76], "O55": [8.4, 5.4, 1.05], "O57": [7.4, 2.8, 6.78], "O58": [8.7, 7.24, 6.68], "O61": [9.52, 6.19, 3.27], "O64": [3.76, 5.85, 4.49], "O65": [0.88, 5.0, 9.77], "O70": [11.6, 5.71, 5.04], "O71": [10.56, 3.51, 1.75], "O72": [10.21, 2.0, 6.59], "O74": [0.28, 8.04, 8.01], "O75": [5.13, 11.21, 6.07], "O76": [8.75, 1.05, 8.82], "O77": [7.94, 2.6, 1.3], "O83": [10.08, 4.73, 7.11], "O85": [4.35, 2.85, 4.96], "O86": [9.09, 3.45, 10.07], "O87": [7.94, 0.06, 6.27], "O88": [5.0, 4.9, 7.0], "O90": [9.58, 6.55, 9.58], "O91": [7.89, 9.06, 2.81], "O92": [9.97, 8.89, 0.78], "O93": [2.32, 6.07, 7.03], "O94": [9.53, 3.7, 4.54], "O95": [10.79, 1.24, 3.79], "O96": [4.39, 7.87, 6.18], "O97": [5.91, 7.82, 8.73], "O98": [6.29, 2.31, 9.75], "O99": [7.11, 2.8, 3.82], "O100": [7.16, 5.52, 4.8]}}, {"charge": "0", "unpaired_electrons": 1, "carriers": "some spread over the cell", "bonds_of_the_added_W": "O at 1.80, O at 1.89, O at 1.90, O at 1.94, O at 2.18 Å", "atoms_with_most_spin": [{"atom": "W105", "spin": 0.73}], "other_minima": [{"uncorrected_energy_over_this_in_hse06_ev": 0.21, "unpaired_electrons": 1}, {"uncorrected_energy_over_this_in_hse06_ev": 0.67, "unpaired_electrons": 3}, {"uncorrected_energy_over_this_in_hse06_ev": 0.8, "unpaired_electrons": 3}], "unpaired_electrons_tried_in_either_method": [1, 3], "starts": {"HSE06": 5, "r²SCAN": 14}, "largest_force_ev_per_angstrom": 0.02, "relaxed_positions_of_atoms_that_moved_over_0.15_angstrom": {"In1": [8.73, 1.73, 5.07], "In4": [7.18, 4.0, -0.09], "In5": [8.54, 4.17, 2.75], "In6": [9.08, 1.5, -0.19], "In9": [2.21, 7.29, 5.25], "In12": [3.8, 6.54, 2.52], "In13": [6.66, 10.62, 4.66], "In19": [9.27, 5.86, 5.32], "In21": [3.55, 1.13, 5.93], "In22": [7.82, 6.89, 8.54], "In25": [3.75, 3.47, 1.03], "In26": [9.06, 3.13, 8.04], "In28": [0.25, 3.6, 5.74], "In30": [4.06, 6.78, 7.91], "In32": [5.89, 7.18, 5.03], "In34": [3.23, 4.37, 5.79], "In36": [8.7, 7.41, 1.7], "In37": [6.62, 1.04, 7.69], "In38": [2.21, 6.28, -0.16], "In39": [5.5, 6.51, 10.72], "In40": [0.4, 6.03, 8.04], "O42": [2.61, 5.08, 1.58], "O43": [6.81, 8.95, 5.86], "O46": [2.04, 1.9, 1.62], "O49": [8.15, 0.34, 3.55], "O50": [5.44, 4.79, 0.91], "O53": [11.28, 6.44, 1.13], "O54": [1.31, 3.57, 3.82], "O55": [8.38, 5.4, 1.01], "O57": [7.4, 2.79, 6.77], "O58": [8.75, 7.27, 6.71], "O61": [9.44, 6.17, 3.26], "O64": [3.76, 5.87, 4.49], "O65": [0.87, 5.01, 9.78], "O70": [11.52, 5.81, 5.05], "O71": [10.61, 3.67, 1.82], "O72": [10.21, 2.01, 6.61], "O74": [0.31, 8.04, 8.04], "O75": [5.13, 11.2, 6.07], "O76": [8.74, 1.04, 8.82], "O77": [7.96, 2.59, 1.28], "O83": [10.07, 4.73, 7.11], "O85": [4.37, 2.83, 4.94], "O86": [9.08, 3.46, 10.06], "O87": [7.93, 0.05, 6.27], "O90": [9.58, 6.55, 9.59], "O91": [7.87, 9.07, 2.8], "O92": [9.95, 8.9, 0.77], "O93": [2.29, 6.04, 7.01], "O94": [9.48, 3.72, 4.59], "O95": [10.8, 1.26, 3.91], "O96": [4.33, 7.9, 6.18], "O97": [5.9, 7.81, 8.7], "O98": [6.29, 2.31, 9.72], "O99": [7.13, 2.83, 3.79], "O100": [7.12, 5.56, 4.92]}}, {"charge": "−1", "unpaired_electrons": 2, "carriers": "some spread over the cell", "bonds_of_the_added_W": "O at 1.89, O at 1.93, O at 1.99, O at 2.06, O at 2.18 Å", "atoms_with_most_spin": [{"atom": "W105", "spin": 1.49}], "other_minima": [{"uncorrected_energy_over_this_in_hse06_ev": 0.12, "unpaired_electrons": 2}], "unpaired_electrons_tried_in_either_method": [0, 2, 4], "starts": {"HSE06": 2, "r²SCAN": 16}, "largest_force_ev_per_angstrom": 0.004, "relaxed_positions_of_atoms_that_moved_over_0.15_angstrom": {"In37": [6.71, 1.12, 7.99], "O54": [1.34, 3.73, 3.86], "O63": [2.37, 11.99, 4.09], "O64": [3.69, 5.79, 4.29], "O71": [10.67, 3.66, 1.81], "O75": [4.72, 11.1, 6.03], "O95": [10.89, 1.42, 4.24]}}]}